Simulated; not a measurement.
{"formula": "Ag2Cr2PS6", "space_group": "C2/m", "property": "relaxed structure and formation energy", "method": {"name": "r²SCAN", "program": "dft", "known_error": "On compounds other than oxides and halides in our tests, it missed measured formation enthalpies by 0.06 eV per atom and volumes by 1.6% on average. Its competing phases and elements may have used any of our builds. Put on one zero, their energies agreed within 0.13 meV per atom in nine of ten, but about one magnetic run in fifty ended in another state."}, "notes": ["The hull is built from a list of measured and predicted phases of these elements, in the same method. Most of those were relaxed by a learned potential and then loosely by DFT, which in a few left the potential's cell as it was.", "In our tests the cohesive energies of 22 transition metals missed by 0.4 eV per atom on average, and a compound carries its elements' errors in proportion.", "A label such as S1 counts that element's sites, in the structure's order.", "Our list of phases has no other structure of this formula, so none was compared.", "Its gap is called direct or indirect in the zone of the magnetic cell, which is twice as large as the crystal's primitive cell and folds its bands.", "r²SCAN can choose the wrong magnetic order, or give one to a crystal that really has none."], "caution": "Some of these results are doubtful; see the notes after them.", "values": {"formation_energy_eV_per_atom": -0.552, "energy_above_hull_meV_per_atom": 80, "cohesive_energy_eV_per_atom": 3.63, "band_gap_eV": 0.74, "gap_is_direct": false, "least_direct_gap_eV": 0.82, "density_g_per_cm3": 4.21, "volume_Å3_per_atom": 19.48, "magnetic_order": "antiferromagnetic", "kind_of_order_is_decided_in_this_method": true, "net_moment_μB_per_formula_unit": 0.0, "dimensions_of_bonding": 3, "is_polar": false, "nearest_neighbours_Å": {"P–S": 2.33, "Cr–S": 2.38, "Ag–S": 2.39}, "neighbours": {"Ag": "4 S (2 at 2.39 and 2 at 3.26 Å, the nearest two 170° apart) and 1 Ag at 2.98 Å [AgS₄, with angles of 72, 113, 126 and 170°; 2 more S at 3.58 Å]", "Cr": "6 S (4 at 2.38 and 2 at 2.40 Å) [CrS₆ octahedron, angles 83 to 96°]", "P": "6 S (2 at 2.33 and 4 at 2.34 Å)", "S1": "1 P at 2.33 Å, 2 Cr at 2.38 Å and 2 Ag at 3.26 Å", "S2": "1 P at 2.34 Å, 2 Cr at 2.38 and 2.40 Å and 1 Ag at 2.39 Å"}, "shortest_distances_of_other_pairs_Å": {"Cr–Cr": 3.38, "Ag–Cr": 3.97}, "lowest_mixture_of_other_formulas": [{"formula": "AgCrS2", "space_group": "R-3m", "share_of_atoms": 0.545, "formation_energy_eV_per_atom": -0.744, "structure_is_by_analogy": true}, {"formula": "AgCrP2S6", "space_group": "P2/c", "share_of_atoms": 0.455, "formation_energy_eV_per_atom": -0.498, "structure_is_from": "the Materials Project"}], "energy_above_that_mixture_meV_per_atom": 80}, "structure": {"cell": {"a": 6.021, "b": 10.37, "c": 6.864, "beta": 90.17}, "sites": [["Ag", "4g", 0, 0.1437, 0], ["Cr", "4h", 0, 0.337, 0.5], ["P", "2c", 0, 0, 0.5], ["S", "4i", 0.3233, 0, 0.6872], ["S", "8j", 0.1633, 0.1642, 0.3169]], "relaxed_in": "r²SCAN", "before_relaxation": {"source": "a calculated one from the Alexandria database", "space_group": "C2/m", "cell": {"a": 6.11, "b": 9.888, "c": 7.183, "beta": 99.13}, "sites": [["Ag", "4g", 0, 0.1519, 0], ["Cr", "4h", 0, 0.3573, 0.5], ["P", "2c", 0, 0, 0.5], ["S", "4i", 0.3436, 0, 0.6896], ["S", "8j", 0.1385, 0.1685, 0.3296]]}}, "notes_on_the_results": {"notes": ["DFT reaches this structure both by itself and after a learned potential has taken the relaxation's first steps. No distortion of lower symmetry was looked for, except any that an order of spins or orbitals brings, so the crystal may be unstable against one.", "Through its 4 S, Ag shares edges with 1 Ag and 2 P, and corners with 8 Cr. Through its 6 S, Cr shares edges with 3 Cr and 3 P, and corners with 8 Ag. Through its 6 S, P shares edges with 4 Ag and 6 Cr.", "The formation energy is relative to fcc Ag, antiferromagnetic bcc Cr, black P (measured enthalpies usually start from red P or else from white P, which lies higher) and orthorhombic S₈.", "The AgCrS₂ in the mixture lies 14 meV per atom below a measured form, which is in space group R3m (COD 1534298).", "Without a U, the gap in r²SCAN of a compound with moments on an open d shell can be several times too narrow."]}, "run_times": {"relaxation_and_ground_state": ["The learned potential PET-OMat, first guess at the structure, which DFT may not use (11 atoms): 12 s on 4 vCPUs (AMD EPYC).", "r²SCAN single point, 7 runs (11 atoms): from 7 s (96 k-points, light settings) to 20 s (96 k-points, spin-polarised, light settings) on 4 vCPUs (AMD EPYC), summing to 90 s.", "r²SCAN single point, 25 runs (spin-polarised): from 7 s (11 atoms, 144 k-points, light settings) to 23 s (22 atoms, 96 k-points) on 16 vCPUs, summing to 5.3 min.", "r²SCAN relaxation, 6 runs (spin-polarised): from 9 s (11 atoms, 48 k-points, 2 steps) to 32 s (22 atoms, 42 k-points, 9 steps) on 16 vCPUs (AMD EPYC), summing to 1.7 min.", "r²SCAN single point with band energies, 2 runs (22 atoms, 96 k-points, spin-polarised): 28 s (bands at 39 k-points) and 36 s (bands at 105 k-points) on 16 vCPUs (AMD EPYC).", "Together these used 2.3 vCPU-hours."]}}